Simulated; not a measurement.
{"formula": "SrMgPt", "space_group": "P-62m", "property": "orbital make-up of the electronic states", "method": {"name": "r²SCAN, with Löwdin's projections of the states", "program": "our DFT code", "known_error": "In our tests on 61 crystals, our DFT code and VASP agreed within 0.05 eV on a centre and 1 point on a share nine times in ten, but another choice of orbitals often changes a share by 10 to 60% of itself, and typically moves a centre by 0.1 eV, or by 0.3 for an early metal's d and 0.7 for a metal's p."}, "notes": ["Our DFT code projects the states on free atoms' orbitals, made orthogonal by Löwdin's method, and our own script averages over energy, so counts and shares are approximate.", "A shell's centre is the mean energy of the middle 80% of its filled states, over all its element's atoms, and its marks are the means around their 10% and 90% points. Its count includes its share of the bonds, so a formally empty shell has one too.", "Energies are from the Fermi level, and states are counted down to −12 eV. A shell may have gaps between its marks, so its centre is a mean and needn't be a level. Weight in a distant band can pull a mark far out, and the centre too.", "Densities of states are of both spins, and are converged to about 5%, except beside narrow peaks and in dips. Those at the Fermi level are averaged over about 0.1 eV, so beside a steep edge they take in its tail.", "The empty d shell of Sr is projected on for the shares, and not for the counts.", "The d shell of Sr is wide enough to take in part of the neighbours' states, so its weight at the Fermi level can be too high.", "These states are calculated without spin–orbit coupling, which would split Pt 5d."], "caution": "Some of these results are doubtful; see the notes after them.", "values": {"filled_shells": {"Pt 5d": {"electrons_per_atom": 9.6, "centre_eV": -2.97, "lower_mark_eV": -3.5, "upper_mark_eV": -2.5}}, "states_at_the_fermi_level_per_eV_per_atom": 0.32, "mean_states_per_eV_per_atom_in_ranges_from_the_fermi_level": {"−1.5 to 0 eV": 0.32, "−0.3 to 0 eV": 0.23, "0 to 0.3 eV": 0.4, "0 to 1.5 eV": 0.59}, "shares_at_the_fermi_level_percent": {"Sr 4d": 35, "Pt 5d": 11, "the rest": 54}, "states_at_the_fermi_level_per_eV_per_atom_of_its_element": {"Sr 4d": 0.34, "Pt 5d": 0.11}}, "structure": {"cell": {"a": 7.542, "c": 4.379}, "sites": [["Sr", "3f", 0.4167, 0, 0], ["Mg", "3g", 0.7626, 0, 0.5], ["Pt", "1a", 0, 0, 0], ["Pt", "2d", "1/3", "2/3", 0.5]], "relaxed_in": "r²SCAN", "starting_structure": "a calculated one from the Open Quantum Materials Database"}, "ground_state": {"method": "r²SCAN", "program": "our DFT code", "energy_above_hull_meV_per_atom": 29, "magnetic_order": "none"}, "notes_on_the_results": {"notes": ["Within 1.5 eV of the Fermi level the density of states, per eV and atom and averaged over about 0.1 eV, is highest (0.77) at +1.00 eV. Within 1.5 eV of the Fermi level it is lowest (0.21) at −0.20 eV.", "The rest of the states lies in shells that aren't named, such as most elements' outer s, or in no orbital, as between the atoms. At the Fermi level it is so large that the named shells are a poor description. Most metals' empty p shells aren't projected on, so their neighbours' counts and shares take in part of that weight.", "The remaining notes are on the crystal's structure and ground state.", "The crystal lies 29 meV per atom above another structure of this formula, one from OQMD in space group P4/nmm.", "Another structure of this formula, one from the Materials Project in space group Pnma, lies 25 meV per atom below the crystal."]}, "run_times": {"this_property": ["Our DFT code, r²SCAN single point with density of states, 2 runs (9 atoms, 288 k-points, 1,500-point k-mesh for the density of states): 16 to 31 s each on 16 vCPUs.", "Of these, the runs added for the analysis of the shells (methods run: r²SCAN) used 4.3 vCPU-minutes.", "Of these, the runs added for the analysis of the Fermi level (methods run: r²SCAN) used 8.3 vCPU-minutes.", "A calculation may also rest on runs that weren't added for it."]}}